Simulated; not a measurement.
{"formula": "Fr2NaEuF6", "space_group": "Fm-3m", "property": "magnetic ordering temperature, exchange couplings and magnons", "method": {"name": "r²SCAN+U (U = 5.4 eV on Eu) linear response, with a classical Monte Carlo", "program": "The DFT code and UppASD 6.0.2", "known_error": "Our tests had too few crystals with such spins to give its error."}, "notes": ["These values belong to the calculated collinear order, which may well not be the real one, and another order would have others.", "The spins are turned slightly, with all the electrons free to relax, and the energy is mapped on E = −Σ J e·e over pairs of unit vectors, so a positive J favours parallel spins.", "The response is on a k-mesh of 98 points, with 112 empty bands and a smearing of 0.05 eV.", "The values leave out spin–orbit coupling.", "The remaining notes are on the crystal's structure and ground state.", "Nearly all the compounds of Fr from which the hull is built are copies of like elements' compounds, so a missing competing phase is likelier than usual.", "r²SCAN puts Eu's filled 4f levels too high, which narrows the gap of a compound of divalent Eu or closes it, and its volume can be 5% too small. It also binds trivalent Eu too weakly, by about 0.6 eV for each Eu atom beyond its usual error, in our test against measurement.", "Beside the open 4f shell of trivalent Ce, Eu or Yb, the gap in r²SCAN usually opens at the 4f levels, and was 4 to 8 times too narrow in our tests on five oxides.", "With spin–orbit coupling a gap in r²SCAN is usually too narrow, so it needn't be nearer the real one than the gap without.", "r²SCAN can choose the wrong magnetic order, or give one to a crystal that really has none."], "caution": "Some of these results are doubtful; see the notes after them.", "structure": {"cell": {"a": 9.207}, "sites": [["Fr", "8c", 0.25, 0.25, 0.25], ["Na", "4a", 0, 0, 0], ["Eu", "4b", 0.5, 0.5, 0.5], ["F", "24e", 0.257, 0, 0]], "relaxed_in": "r²SCAN", "starting_structure": "a guess, made by putting other elements into another crystal's structure, with its cell estimated from like compounds, by learned potentials and a fit to DFT's volumes"}, "values": {"curie_temperature_K": null}, "ground_state": {"method": "r²SCAN", "program": "dft", "energy_above_hull_meV_per_atom": 0, "magnetic_order": "ferromagnetic", "kind_of_order_is_decided_in_this_method": false}, "notes_on_the_results": {"notes": ["In this calculation it is an insulator. Its spins are Eu 5.99 μB, with what they induce around them.", "No coupling reaches 0.01 meV, so its spins are as good as free, and there are no values.", "In our tests this response put near neighbours' couplings up to about 4 meV too far in favour of the order that it started from. With couplings as weak as these, that can decide whether the order is stable, and raise its temperature and its magnons' energies and speeds.", "The remaining notes are on the crystal's structure and ground state.", "Its Eu has a moment of about 6 μB, which marks it as trivalent, or nearly so. The real trivalent ion has no moment in its ground state, since its orbital moment, which is left out here, cancels its spin. r²SCAN also puts its one empty majority-spin 4f level at or just above the Fermi level, which closes any real gap or makes it far too narrow.", "The magnetic order is undecided, since the lowest states are too close to rank with confidence.", "A distortion to a lower symmetry strains the crystal by up to 0.5% and shifts atoms by up to 0.02 Å, which is averaged out in the structure that is given."]}, "run_times": {"this_property": ["r²SCAN+U single point (10 atoms, 80 k-points, spin-polarised, light settings): 34 s on 4 vCPUs (Intel Xeon).", "r²SCAN+U single point with exchange couplings (10 atoms, 98 k-points, spin-polarised): 1.8 min on 16 vCPUs (Intel Xeon).", "Together these used 31 vCPU-minutes."]}}